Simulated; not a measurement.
{"series": "Ions by the loss of py from MH3(py), in the gas", "what_changes": "the central atom, M", "about": "These values are gathered from the members' own records, and the series may have further members that aren't given here. A pair of members is compared in the methods that have both. The methods disagree on it if two put it in opposite orders, each by more than any stated margin, and it's otherwise too close to tell if one is within that margin. Signs are counted likewise. A percentage is null where the mean size is within the margin. Agreement between methods doesn't show that they're right.", "quantities": [{"quantity": "the threshold at 0 K of dissociative ionisation, in eV", "methods_and_checks": ["A threshold is the least energy that an electron has to bring for the parts at rest, with no barrier or resonance calculated, and a negative one means that the step gives out energy. Single points in PySCF, in a triple-zeta basis with diffuse functions (quadruple zeta for CCSD(T)), on ωB97X-D3(BJ) structures, with a shared spin–orbit shift and, unless the value is vertical, zero-point energy. A member may never have been made. Each ion has the lowest form that any start reached. Other isomers weren't searched for, and may lie lower. The check that follows covers only the members that are marked as within it. On 16 measured thresholds of dissociative ionisation (of halomethanes, three hydrides and three carbonyls), ωB97M-V is off by a mean of 0.25 eV (2.1%), which passes the limit of 3% that was set beforehand, as do its trends."], "members": [{"member": "e⁻ + BH3(py) → BH3⁺ + pyridine + 2 e⁻", "ωB97M-V": 13.21, "PBE0-D3(BJ)": 13.24, "r²SCAN-D4": 13.19, "B2GP-PLYP-D3(BJ)": 13.16, "CCSD(T)": 13.34}, {"member": "e⁻ + AlH3(py) → AlH3⁺ + pyridine + 2 e⁻", "ωB97M-V": 11.61, "PBE0-D3(BJ)": 11.51, "r²SCAN-D4": 11.49, "B2GP-PLYP-D3(BJ)": 11.59, "CCSD(T)": 11.74}, {"member": "e⁻ + GaH3(py) → GaH3⁺ (as loosely held pieces) + pyridine + 2 e⁻", "note": "GaH3⁺ has 1 stretched or broken Ga–H bond (2.17 Å). Without the long bond, its pieces are GaH2 (Hirshfeld charge +0.82) and H (Hirshfeld charge +0.18). So this value isn't comparable with an intact ion's.", "ωB97M-V": 11.16, "PBE0-D3(BJ)": 11.05, "r²SCAN-D4": 11.17, "B2GP-PLYP-D3(BJ)": 11.13, "CCSD(T)": 11.28}, {"member": "e⁻ + InH3(py) → InH3⁺ (as loosely held pieces) + pyridine + 2 e⁻", "note": "InH3⁺ has 1 stretched or broken In–H bond (2.45 Å). Without the long bond, its pieces are InH2 (Hirshfeld charge +0.85) and H (Hirshfeld charge +0.15). So this value isn't comparable with an intact ion's.", "ωB97M-V": 10.46, "PBE0-D3(BJ)": 10.27, "r²SCAN-D4": 10.35, "B2GP-PLYP-D3(BJ)": 10.35, "CCSD(T)": 10.48}], "agreement": {"margin": 0.05, "all methods": {"on_each_member's_sign": {"agree": 4, "disagree": 0}, "on_each_pair's_order": {"agree": 6, "disagree": 0}}, "PBE0-D3(BJ) against ωB97M-V": {"on_each_member's_sign": {"agree": 4, "disagree": 0}, "on_each_pair's_order": {"agree": 6, "disagree": 0}, "mean_difference": -0.0925, "mean_absolute_difference_as_percent_of_the_mean_size": 0.9, "mean_absolute_difference_in_changes_between_members_as_percent_of_their_mean_size": 7.7}, "r²SCAN-D4 against ωB97M-V": {"on_each_member's_sign": {"agree": 4, "disagree": 0}, "on_each_pair's_order": {"agree": 6, "disagree": 0}, "mean_difference": -0.06, "mean_absolute_difference_as_percent_of_the_mean_size": 0.6, "mean_absolute_difference_in_changes_between_members_as_percent_of_their_mean_size": 5.5}, "B2GP-PLYP-D3(BJ) against ωB97M-V": {"on_each_member's_sign": {"agree": 4, "disagree": 0}, "on_each_pair's_order": {"agree": 6, "disagree": 0}, "mean_difference": -0.0525, "mean_absolute_difference_as_percent_of_the_mean_size": 0.5, "mean_absolute_difference_in_changes_between_members_as_percent_of_their_mean_size": 3.3}, "CCSD(T) against ωB97M-V": {"on_each_member's_sign": {"agree": 4, "disagree": 0}, "on_each_pair's_order": {"agree": 6, "disagree": 0}, "mean_difference": 0.1, "mean_absolute_difference_as_percent_of_the_mean_size": 0.9, "mean_absolute_difference_in_changes_between_members_as_percent_of_their_mean_size": 3.9}}}, {"quantity": "the threshold at 0 K of dissociative attachment, with the electron on what remains, in eV", "methods_and_checks": ["A threshold is the least energy that an electron has to bring for the parts at rest, with no barrier or resonance calculated, and a negative one means that the step gives out energy. Single points in PySCF, in a triple-zeta basis with diffuse functions (quadruple zeta for CCSD(T)), on ωB97X-D3(BJ) structures, with a shared spin–orbit shift and, unless the value is vertical, zero-point energy. A member may never have been made. Each ion has the lowest form that any start reached. Other isomers weren't searched for, and may lie lower. Thresholds of attachment aren't checked against measurements."], "members": [{"member": "e⁻ + AlH3(py) → AlH3⁻ + pyridine", "ωB97M-V": 0.98, "PBE0-D3(BJ)": 0.79, "r²SCAN-D4": 0.76, "B2GP-PLYP-D3(BJ)": 0.99, "CCSD(T)": 0.91}, {"member": "e⁻ + GaH3(py) → GaH3⁻ + pyridine", "ωB97M-V": 0.67, "PBE0-D3(BJ)": 0.6, "r²SCAN-D4": 0.56, "B2GP-PLYP-D3(BJ)": 0.78, "CCSD(T)": 0.7}, {"member": "e⁻ + InH3(py) → InH3⁻ + pyridine", "ωB97M-V": 0.29, "PBE0-D3(BJ)": 0.23, "r²SCAN-D4": 0.19, "B2GP-PLYP-D3(BJ)": 0.4, "CCSD(T)": 0.31}], "agreement": {"margin": 0.05, "all methods": {"on_each_member's_sign": {"agree": 3, "disagree": 0}, "on_each_pair's_order": {"agree": 3, "disagree": 0}}, "PBE0-D3(BJ) against ωB97M-V": {"on_each_member's_sign": {"agree": 3, "disagree": 0}, "on_each_pair's_order": {"agree": 3, "disagree": 0}, "mean_difference": -0.107, "mean_absolute_difference_as_percent_of_the_mean_size": 16.5, "mean_absolute_difference_in_changes_between_members_as_percent_of_their_mean_size": 18.8}, "r²SCAN-D4 against ωB97M-V": {"on_each_member's_sign": {"agree": 3, "disagree": 0}, "on_each_pair's_order": {"agree": 3, "disagree": 0}, "mean_difference": -0.143, "mean_absolute_difference_as_percent_of_the_mean_size": 22.2, "mean_absolute_difference_in_changes_between_members_as_percent_of_their_mean_size": 17.4}, "B2GP-PLYP-D3(BJ) against ωB97M-V": {"on_each_member's_sign": {"agree": 3, "disagree": 0}, "on_each_pair's_order": {"agree": 3, "disagree": 0}, "mean_difference": 0.0767, "mean_absolute_difference_as_percent_of_the_mean_size": 11.9, "mean_absolute_difference_in_changes_between_members_as_percent_of_their_mean_size": 14.5}, "CCSD(T) against ωB97M-V": {"on_each_member's_sign": {"agree": 3, "disagree": 0}, "on_each_pair's_order": {"agree": 3, "disagree": 0}, "mean_difference": -0.00667, "mean_absolute_difference_as_percent_of_the_mean_size": 6.2, "mean_absolute_difference_in_changes_between_members_as_percent_of_their_mean_size": 14.5}}}]}